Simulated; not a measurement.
{"material": "amorphous SiO₂/largely crystalline HfO₂ with an oxide layer of La", "family": "dipole layers between amorphous silica and largely crystalline hafnia", "design": {"dopant": "La", "codopant": null, "share": 50}, "added_cations_1e14_per_cm2": {"La": 7.26}, "method": "Learned potentials made this structure. NEP89 quenched the two films, and PET-MAD relaxed them, and then, with every mass set to 25 u, melted the middle of the stack at 5000 K, held it at 3200 K for 4.5 ps, cooled it to 1400 K in 9 ps and then to 100 K, and relaxed it. r²SCAN at 500 eV (PAW, Γ point, dipole correction) then relaxed it for up to 12 steps, towards 0.12 eV/Å. Atoms tagged 0 stayed where the potentials put them, and those tagged 2 moved as one body. The undoped stacks' and crystalline oxides' values were calculated beforehand in the DFT code, with the same PAW files. A threshold shift is the vacuum step of a blank, which is the same stack with a layer of HfO₂, less this stack's.", "check_against_measurements": "This method missed its check: for six elements, differences between mean shifts were 0.32 V off, where 0.25 was allowed and predicting no change gives 0.44. That supports a large change's direction, and not its size. The other quantities are unchecked.", "limits": "There is no silicon channel, gate metal or fixed charge, and the layer was put at the interface by hand. The potentials have no explicit long-range electrostatics. PET-MAD's energies favour large dipoles more than r²SCAN's do, so it probably exaggerates differences between layers. The slab's free faces can set its gap. The melt's height is fixed by an assumed volume for each oxide, which the added thickness mostly repeats.", "note": "This is one small glass. Its step scatters from glass to glass by 0.6 to 1.2 V, depending on the layer, so only the mean of many is a prediction. A state's shares are as the DFT code divides it among the atoms, and another division would give other shares.", "zero_of_the_shifts": "The blank only adds HfO₂ to HfO₂, which should shift nothing, yet its vacuum step lies 0.26 ± 0.05 V from that of the stack with no layer, for an unknown cause. So the zero of these shifts is unsure by about that much, and those from the blank were mostly more negative than the measured ones.", "threshold_shift_of_all_cells_V": {"mean": -0.573, "standard_error": 0.06, "cells": 127, "mean_from_the_stack_with_no_layer": -0.309}, "r2SCAN": {"vacuum_step_hafnia_less_silica_eV": -1.355, "slab_gap_eV": 4.014, "highest_filled_state_shares": {"O": 0.93, "Si": 0.0, "Hf": 0.03, "La": 0.03}, "lowest_empty_state_shares": {"O": 0.41, "Si": 0.0, "Hf": 0.59, "La": 0.0}, "threshold_shift_V": 0.06, "largest_force_left_eV_per_angstrom": 0.103, "dopants": {"La": {"effective_coordination_number": 5.09, "oxygen_bond_angstrom": 2.413, "share_of_its_oxygens_on_Si": 0.58, "share_of_its_oxygens_on_Hf": 0.45}}, "Si_O_Si_bridges": 40, "oxygens_on_one_Si": 16, "O_O_bonds": 0}, "structure_from_the_learned_potentials": {"cell_angstrom": [10.5, 10.5, 29.0], "elements": "O O Si O O O O Si O O O Si O O O Si O Si Si O O O O O O O Si O Si Si O O O Si O O Si O Si O Si O O O O Si O O Si O Si O O O O Si O O Si O O Si Si O O Si Si O Si Si O O O O Hf O O O O O O O O O Hf Hf O Hf Hf O O Hf O Hf O O O Hf O Hf Hf O O O O O O Hf Hf O O O Hf Hf O O Hf O Hf O O Hf O O O Hf O O O O Hf Hf O Hf O O O Hf O O O O Hf Hf O O O O O La La O La O La O La La O O La O O La", "tags": "10001001100001100100101100100110101011111001100111110011100001001111001122121112221222121112211211212121222122111212121122221221111222112111212111111111111111111111", "positions_angstrom": [[6.276, 9.067, 9.722], [10.329, 9.98, 5.255], [3.38, 1.358, 5.958], [6.757, 5.049, 8.152], [0.853, 9.401, 9.724], [6.169, 8.656, 5.455], [4.841, 9.188, 7.637], [3.852, 8.53, 12.756], [8.109, 5.562, 14.602], [3.032, 5.545, 5.03], [8.821, 7.913, 5.331], [7.364, 7.682, 5.998], [7.902, 3.769, 6.183], [9.044, 5.124, 9.993], [3.294, 2.158, 10.286], [0.332, 0.782, 6.074], [10.494, 8.426, 7.364], [4.176, 2.076, 8.967], [10.331, 9.633, 8.453], [9.469, 2.91, 8.179], [10.457, 6.778, 14.686], [4.723, 3.605, 8.779], [5.245, 4.665, 13.045], [5.368, 0.942, 9.167], [10.488, 4.592, 6.475], [1.016, 7.548, 5.064], [9.922, 3.841, 9.451], [3.54, 8.05, 5.692], [9.413, 3.357, 6.619], [5.609, 5.813, 11.981], [4.541, 0.661, 16.145], [0.295, 0.471, 7.677], [9.715, 2.75, 10.648], [10.304, 8.426, 5.733], [5.284, 5.385, 10.439], [1.853, 0.997, 5.638], [2.113, 9.74, 10.75], [7.205, 6.096, 11.896], [6.077, 0.016, 16.083], [6.999, 3.359, 10.358], [3.234, 1.607, 15.853], [9.912, 2.078, 5.751], [6.963, 6.157, 5.695], [8.477, 3.241, 12.767], [0.824, 4.549, 8.966], [3.625, 4.202, 5.796], [1.872, 6.428, 7.196], [2.533, 8.41, 11.716], [7.678, 8.535, 9.047], [3.508, 9.761, 9.838], [6.018, 4.326, 9.428], [1.728, 0.429, 11.763], [3.558, 1.579, 7.565], [3.666, 2.724, 5.107], [2.974, 5.729, 15.174], [4.954, 9.869, 9.107], [6.793, 0.742, 14.823], [4.324, 0.111, 5.491], [2.386, 6.914, 5.712], [5.187, 4.408, 6.164], [7.48, 7.823, 7.598], [8.584, 6.252, 11.055], [4.714, 9.126, 6.036], [2.556, 3.998, 7.02], [9.649, 6.363, 12.299], [9.022, 6.688, 13.869], [8.162, 2.586, 11.327], [4.805, 9.801, 12.606], [6.7, 4.818, 6.541], [1.29, 4.928, 7.432], [7.75, 1.056, 11.559], [8.77, 9.733, 8.892], [6.451, 5.683, 23.906], [1.201, 8.437, 22.145], [1.205, 8.587, 19.747], [1.193, 5.71, 21.954], [1.98, 3.94, 12.634], [5.68, 8.934, 15.894], [10.383, 3.984, 20.318], [4.705, 8.439, 22.133], [4.704, 0.464, 21.948], [6.452, 0.433, 23.901], [8.298, 8.54, 18.886], [2.949, 5.685, 23.899], [9.954, 9.557, 22.442], [8.2, 1.72, 23.538], [7.023, 10.441, 17.44], [8.2, 6.969, 23.535], [4.443, 6.187, 19.512], [3.498, 3.004, 16.676], [7.4, 7.163, 16.881], [4.701, 1.722, 23.532], [4.7, 3.188, 22.143], [4.546, 0.308, 19.798], [8.149, 5.257, 18.987], [9.951, 8.122, 23.97], [4.524, 9.489, 18.341], [8.321, 0.173, 19.63], [6.449, 8.124, 23.957], [3.789, 3.214, 18.801], [4.701, 6.974, 23.527], [4.819, 7.025, 17.673], [6.449, 2.874, 23.966], [6.456, 9.974, 20.247], [1.197, 3.185, 22.142], [9.948, 5.68, 23.906], [8.207, 8.434, 22.145], [2.095, 4.624, 16.498], [9.946, 4.304, 22.435], [9.948, 2.872, 23.963], [10.323, 6.925, 19.791], [1.109, 8.66, 17.792], [8.244, 6.833, 20.074], [2.948, 4.305, 22.435], [10.014, 9.658, 20.408], [2.954, 8.124, 23.956], [0.093, 1.971, 16.793], [9.954, 0.432, 23.914], [0.919, 2.195, 20.008], [5.462, 4.406, 19.406], [2.948, 2.873, 23.962], [2.954, 9.557, 22.431], [8.207, 0.458, 21.957], [4.702, 5.709, 21.95], [3.211, 5.136, 18.132], [1.199, 1.721, 23.534], [2.956, 0.433, 23.899], [2.874, 4.341, 20.38], [8.277, 8.116, 13.811], [7.829, 2.047, 19.581], [7.261, 3.552, 18.413], [6.451, 4.306, 22.437], [8.198, 3.181, 22.142], [1.198, 6.971, 23.534], [2.523, 6.984, 19.837], [2.898, 1.703, 19.879], [8.198, 5.708, 21.953], [1.228, 5.346, 19.494], [0.853, 3.399, 15.541], [2.835, 9.635, 20.361], [1.196, 0.462, 21.953], [1.424, 3.222, 18.339], [6.458, 9.557, 22.432], [6.346, 8.457, 18.054], [8.856, 2.975, 17.148], [1.967, 0.808, 16.497], [6.233, 7.195, 19.854], [8.364, 7.594, 10.18], [5.248, 1.869, 18.766], [0.668, 2.06, 13.204], [3.923, 2.738, 12.333], [3.168, 8.266, 14.194], [7.08, 9.841, 12.877], [6.415, 4.009, 16.593], [3.187, 8.871, 16.531], [3.012, 1.83, 14.272], [9.686, 7.302, 16.98], [7.899, 3.006, 14.984], [10.276, 1.124, 18.781], [0.696, 5.676, 17.529], [1.805, 6.168, 13.278], [9.81, 1.372, 15.058], [4.775, 7.159, 12.409], [5.864, 6.046, 15.642]]}, "structure_after_r2SCAN": {"cell_angstrom": [10.5, 10.5, 29.0], "elements": "O O Si O O O O Si O O O Si O O O Si O Si Si O O O O O O O Si O Si Si O O O Si O O Si O Si O Si O O O O Si O O Si O Si O O O O Si O O Si O O Si Si O O Si Si O Si Si O O O O Hf O O O O O O O O O Hf Hf O Hf Hf O O Hf O Hf O O O Hf O Hf Hf O O O O O O Hf Hf O O O Hf Hf O O Hf O Hf O O Hf O O O Hf O O O O Hf Hf O Hf O O O Hf O O O O Hf Hf O O O O O La La O La O La O La La O O La O O La", "tags": "10001001100001100100101100100110101011111001100111110011100001001111001122121112221222121112211211212121222122111212121122221221111222112111212111111111111111111111", "positions_angstrom": [[6.275, 9.083, 9.719], [10.329, 9.98, 5.255], [3.38, 1.358, 5.958], [6.757, 5.049, 8.152], [0.829, 9.326, 9.694], [6.169, 8.656, 5.455], [4.841, 9.188, 7.637], [3.821, 8.479, 12.631], [7.996, 5.597, 14.465], [3.032, 5.545, 5.03], [8.821, 7.913, 5.331], [7.364, 7.682, 5.998], [7.902, 3.769, 6.183], [9.065, 5.127, 9.883], [3.224, 2.137, 10.215], [0.332, 0.782, 6.074], [10.494, 8.426, 7.364], [4.17, 2.078, 8.955], [10.331, 9.633, 8.453], [9.469, 2.91, 8.179], [10.346, 6.814, 14.54], [4.723, 3.605, 8.779], [5.298, 4.641, 12.992], [5.368, 0.949, 9.164], [10.488, 4.592, 6.475], [1.016, 7.548, 5.064], [9.96, 3.836, 9.423], [3.54, 8.05, 5.692], [9.413, 3.357, 6.619], [5.622, 5.793, 11.917], [4.234, 0.625, 15.882], [0.295, 0.471, 7.677], [9.751, 2.746, 10.606], [10.304, 8.426, 5.733], [5.226, 5.36, 10.404], [1.853, 0.997, 5.638], [2.09, 9.708, 10.689], [7.203, 6.059, 11.745], [5.774, 0.009, 15.804], [7.009, 3.362, 10.293], [2.932, 1.563, 15.604], [9.912, 2.078, 5.751], [6.963, 6.157, 5.695], [8.491, 3.354, 12.63], [0.867, 4.533, 8.963], [3.625, 4.202, 5.796], [1.872, 6.428, 7.196], [2.537, 8.324, 11.558], [7.676, 8.57, 9.021], [3.474, 9.78, 9.77], [6.01, 4.323, 9.406], [1.635, 0.362, 11.694], [3.558, 1.579, 7.565], [3.666, 2.724, 5.107], [2.753, 5.652, 14.909], [4.94, 9.879, 9.101], [6.493, 0.784, 14.576], [4.324, 0.111, 5.491], [2.386, 6.914, 5.712], [5.187, 4.408, 6.164], [7.48, 7.823, 7.598], [8.581, 6.245, 10.934], [4.714, 9.126, 6.036], [2.556, 3.998, 7.02], [9.621, 6.347, 12.185], [8.92, 6.687, 13.714], [8.172, 2.614, 11.242], [4.716, 9.773, 12.443], [6.7, 4.818, 6.541], [1.29, 4.928, 7.432], [7.823, 1.084, 11.512], [8.759, 9.769, 8.853], [6.111, 5.647, 23.576], [0.861, 8.401, 21.816], [0.866, 8.553, 19.445], [0.853, 5.673, 21.624], [1.809, 4.016, 12.429], [5.413, 8.926, 15.605], [10.039, 3.948, 20.005], [4.365, 8.403, 21.804], [4.364, 0.428, 21.619], [6.112, 0.397, 23.572], [7.966, 8.519, 18.583], [2.609, 5.648, 23.57], [9.614, 9.521, 22.113], [7.86, 1.684, 23.208], [6.715, 10.432, 17.167], [7.86, 6.933, 23.206], [4.103, 6.167, 19.205], [3.178, 2.968, 16.404], [7.044, 7.127, 16.634], [4.361, 1.686, 23.202], [4.36, 3.152, 21.813], [4.216, 0.296, 19.482], [7.816, 5.247, 18.689], [9.611, 8.086, 23.64], [4.204, 9.495, 18.029], [7.988, 0.141, 19.301], [6.109, 8.088, 23.628], [3.484, 3.191, 18.505], [4.361, 6.938, 23.197], [4.458, 7.036, 17.379], [6.109, 2.838, 23.637], [6.115, 9.944, 19.929], [0.857, 3.149, 21.813], [9.608, 5.644, 23.576], [7.867, 8.398, 21.815], [1.776, 4.596, 16.204], [9.606, 4.268, 22.106], [9.608, 2.836, 23.633], [9.981, 6.893, 19.484], [0.765, 8.639, 17.503], [7.896, 6.818, 19.779], [2.608, 4.269, 22.106], [9.678, 9.616, 20.092], [2.614, 8.087, 23.627], [-0.234, 1.922, 16.517], [9.614, 0.395, 23.585], [0.603, 2.166, 19.692], [5.146, 4.39, 19.135], [2.609, 2.837, 23.633], [2.614, 9.52, 22.102], [7.867, 0.422, 21.628], [4.362, 5.673, 21.62], [2.905, 5.1, 17.824], [0.859, 1.684, 23.205], [2.616, 0.396, 23.57], [2.531, 4.306, 20.065], [8.197, 8.121, 13.619], [7.518, 2.013, 19.256], [6.943, 3.541, 18.12], [6.111, 4.269, 22.107], [7.858, 3.144, 21.813], [0.858, 6.935, 23.204], [2.182, 6.949, 19.519], [2.582, 1.677, 19.559], [7.858, 5.672, 21.624], [0.88, 5.314, 19.188], [0.553, 3.337, 15.252], [2.5, 9.603, 20.037], [0.857, 0.426, 21.624], [1.093, 3.196, 18.035], [6.118, 9.521, 22.102], [6.017, 8.445, 17.765], [8.552, 2.966, 16.873], [1.656, 0.766, 16.22], [5.893, 7.173, 19.556], [8.392, 7.613, 10.112], [4.95, 1.858, 18.474], [0.436, 2.054, 13.026], [3.731, 2.852, 12.248], [3.062, 8.192, 14.017], [6.992, 9.834, 12.715], [6.091, 4.005, 16.322], [2.841, 8.853, 16.283], [2.735, 1.811, 14.031], [9.334, 7.264, 16.732], [7.617, 3.058, 14.735], [9.968, 1.077, 18.478], [0.383, 5.641, 17.233], [1.607, 6.237, 13.015], [9.503, 1.301, 14.81], [4.821, 7.138, 12.386], [5.504, 6.062, 15.373]]}, "run_times": ["melt and quench of 2 cells with the learned potential PET-MAD, 64 runs (164 atoms): 2,375 to 5,383 s each on 4 vCPUs (AMD EPYC, Intel Xeon).", "r²SCAN relaxation, 128 runs (164 atoms): 133 to 978 s each on 16 vCPUs (AMD EPYC, Intel Xeon).", "HSE06 single point, 4 runs (164 atoms): 462 to 799 s each on 16 vCPUs (AMD EPYC, Intel Xeon)."]}